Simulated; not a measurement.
{"formula": "Sc2MgGeC", "space_group": "P4/mmm", "property": "relaxed structure and formation energy", "method": {"name": "r²SCAN", "program": "dft", "known_error": "On alloys and other crystals with few anions or none in our tests, it missed measured formation enthalpies by 0.05 eV per atom and volumes by 1.5% on average. Its competing phases and elements may have used one too. Put on one zero, their energies agreed within 0.13 meV per atom in nine of ten, but about one magnetic run in fifty ended in another state."}, "notes": ["A learned potential took the relaxation's first steps, and DFT finished it. No distortion of lower symmetry was looked for, except any that an order of spins or orbitals brings, so the crystal may be unstable against one.", "The hull is built from a list of measured and predicted phases of these elements, in the same method. Most of those were relaxed by a learned potential and then loosely by DFT, which in a few left the potential's cell as it was.", "In our tests the cohesive energies of 22 transition metals missed by 0.4 eV per atom on average, and a compound carries its elements' errors in proportion.", "The states at the Fermi level are averaged over about 0.1 eV.", "Our list of phases has no other structure of this formula, so none was compared."], "values": {"formation_energy_eV_per_atom": -0.655, "energy_above_hull_meV_per_atom": 0, "cohesive_energy_eV_per_atom": 4.91, "band_gap_eV": 0.0, "states_at_fermi_level_per_eV_per_atom": 0.08, "unenhanced_sommerfeld_coefficient_mJ_per_K2_per_mol_of_atoms": 0.19, "density_g_per_cm3": 3.9, "volume_Å3_per_atom": 16.93, "magnetic_order": "none", "dimensions_of_bonding": 3, "is_polar": false, "nearest_neighbours_Å": {"Mg–C": 2.12, "Sc–C": 2.23, "Sc–Ge": 3.08}, "neighbours": {"Sc": "2 C at 2.23 Å (180° apart), 4 Mg at 3.08 Å, 4 Ge at 3.08 Å and 4 Sc at 3.16 Å", "Mg": "2 C at 2.12 Å (180° apart), 8 Sc at 3.08 Å and 4 Ge at 3.16 Å", "Ge": "8 Sc at 3.08 Å and 4 Mg at 3.16 Å [cuboctahedron]", "C": "2 Mg at 2.12 Å and 4 Sc at 2.23 Å [CMg₂Sc₄ octahedron]"}, "lowest_mixture_of_other_formulas": [{"formula": "Sc3GeC", "space_group": "Pm-3m", "share_of_atoms": 0.556, "formation_energy_eV_per_atom": -0.851, "structure_is_by_analogy": true}, {"formula": "Mg2Ge", "space_group": "Fm-3m", "share_of_atoms": 0.267, "formation_energy_eV_per_atom": -0.351, "structure_is_from": "the Materials Project"}, {"formula": "Sc3C4", "space_group": "P4/mnc", "share_of_atoms": 0.156, "formation_energy_eV_per_atom": -0.554, "structure_is_from": "the Materials Project"}, {"formula": "Mg", "share_of_atoms": 0.022}], "energy_above_that_mixture_meV_per_atom": -3}, "structure": {"cell": {"a": 4.469, "c": 4.239}, "sites": [["Sc", "2e", 0, 0.5, 0.5], ["Mg", "1a", 0, 0, 0], ["Ge", "1c", 0.5, 0.5, 0], ["C", "1b", 0, 0, 0.5]], "relaxed_in": "r²SCAN", "before_relaxation": {"source": "a calculated one from the Open Quantum Materials Database", "space_group": "P4/mmm", "cell": {"a": 4.48, "c": 4.25}, "sites": [["Sc", "2e", 0, 0.5, 0.5], ["Mg", "1a", 0, 0, 0], ["Ge", "1c", 0.5, 0.5, 0], ["C", "1b", 0, 0, 0.5]]}}, "notes_on_the_results": {"notes": ["The formation energy is relative to hcp Sc (ferromagnetic in r²SCAN, unlike the real metal; the moments lower it by about 40 meV per atom), hcp Mg, diamond Ge and graphite.", "The relaxed crystal is itself among the listed phases, one from Alexandria.", "No lower state came from starting with parallel spins.", "Its electrons could fill whole bands, but these overlap the next by at least 0.84 eV."]}, "run_times": {"relaxation_and_ground_state": ["The learned potential PET-MAD, first guess at the structure, which DFT may not use (5 atoms): 10 s on 4 vCPUs (Intel Xeon).", "r²SCAN single point, 5 runs (5 atoms): from 7 s (360 k-points, spin-polarised, light settings) to 12 s (108 k-points, spin-polarised) on 4 vCPUs (AMD EPYC), summing to 49 s.", "r²SCAN relaxation (5 atoms, 432 k-points, 4 steps): 12 s on 4 vCPUs (AMD EPYC).", "r²SCAN single point with band energies (5 atoms, 500 k-points, bands at 249 k-points): 20 s on 4 vCPUs (AMD EPYC).", "Together these used 6.1 vCPU-minutes."]}}